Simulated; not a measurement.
{"formula": "Na2CuH3", "space_group": "Cmce", "property": "point defect", "of": {"defect": "Na on Cu's site"}, "method": {"name": "HSE06 supercell at one k-point, with the atoms held where r²SCAN left them after a search in PBEsol, and corrected for its size", "program": "VASP 6.6.1, with our DFT code for the band gap and the permittivities, and pydefect 0.10.1 for the correction"}, "notes": ["Charges from +2 to −2 were calculated, in a supercell of 96 atoms whose images lie 10.1 Å apart. There, at one mean-value k-point, away from Γ, VASP relaxed 19 defect structures with PBEsol, and then, with r²SCAN, the best at each charge that the defect held. A relaxation stops, often at its first step in the second functional, once it is predicted to gain under 4 meV more in the first or 8 meV in the second, and that gain is counted. One that runs out of steps may have up to 50 meV left. The size correction (after Kumagai and Oba) uses a static permittivity of 9.9 to 12.4 by axis.", "VASP then ran HSE06 on six of the defect's structures and on the perfect cell, with the atoms held. Those are the states that were stable in r²SCAN or might become so, and the hybrid hasn't tested any other charge. The valence-band top is the perfect cell's highest level, moved by r²SCAN's step from its k-point to the true top, and the gap of 3.6 eV is HSE06's by our DFT code.", "An electron that might trap itself beside it wasn't sought. This Na has no valence electron left to give once the defect's charge is 0, so at +2 the further holes are on the host's atoms. Only the nearest neighbours are listed, so longer bonds may be left out.", "The remaining notes are on the crystal's structure and ground state.", "The gap in r²SCAN is typically 20 to 30% too narrow, by our tests."], "caution": "Some of these results are doubtful; see the notes after them.", "values": {"host_band_gap_eV": 3.65, "stable_charges": [2, 0, -1], "transition_levels": [{"charges": "+2/0", "above_valence_band_eV": 0.51, "below_conduction_band_eV": 3.13}, {"charges": "0/-1", "above_valence_band_eV": 3.53, "below_conduction_band_eV": 0.11}]}, "structure": {"cell": {"a": 5.058, "b": 9.865, "c": 11.423}, "sites": [["Na", "8f", 0, 0.0472, 0.1527], ["Na", "8f", 0, 0.1508, 0.5708], ["Cu", "8f", 0, 0.2462, 0.3298], ["H", "8e", 0.25, 0.303, 0.25], ["H", "8f", 0, 0.0868, 0.366], ["H", "8f", 0, 0.1553, 0.9456]], "relaxed_in": "r²SCAN", "starting_structure": "a guess, made by putting other elements into another crystal's structure, and relaxing or resizing it with learned potentials"}, "ground_state": {"method": "r²SCAN", "program": "our DFT code", "energy_above_hull_meV_per_atom": 0, "magnetic_order": "none"}, "notes_on_the_results": {"notes": ["As the Fermi level rises through the gap, the defect's charge goes from +2 to 0, then −1. (+2/0) lies 0.51 eV above the valence-band top and 3.13 eV below the conduction-band bottom. It takes more than one electron at once (negative U), and there the charge +1 lies 0.58 eV higher. (0/−1) lies 3.53 eV above the valence-band top and 0.11 eV below the conduction-band bottom.", "Counting from the valence-band top, the study from r²SCAN's energies, in the same gap, has (+2/0) at 0.48 eV; (0/−1) at 3.56 eV.", "At a charge of 0, it has 4 H at 2.01 to 2.07 Å, where Cu had 4 H at 1.63 to 1.66 Å. At a charge of −1, with one unpaired electron and 53% of the atoms' spin on one Cu and three Na, it has 4 H at 2.11 to 2.18 Å, where Cu had 4 H at 1.63 to 1.66 Å, and lies 0.3 Å off the site, and one H atom has moved 1.1 Å off its site. At a charge of +2, it has 5 H at 2.12 to 2.41 Å, where Cu had 4 H at 1.63 to 1.66 Å, and lies 0.5 Å off the site, and one H atom has moved 2.8 Å off its site, and two H have formed a bond of 0.80 Å.", "At a charge of +2, HSE06 leaves a force of 1.0 eV/Å, net of any in the perfect cell, on an atom, so that state might gain up to some tenths of an eV by relaxing.", "The level (0/−1) lies so near the conduction-band bottom that the charge −1 may not be stable. In the study in r²SCAN, but for the move of the valence-band top to HSE06's, the last hole at a charge of +2 is bound hardly more deeply, if at all, than one that traps itself in the perfect crystal, which gains perhaps 0.16 eV with its self-interaction avoided. So it may belong or pass to the host, and that charge may not be stable. HSE06 often makes so wide a gap too narrow, by a few tenths of an eV or, in the widest, by over 2 eV, so levels may lie further from one edge or both than is given, and one just inside the true gap may be missed.", "The remaining notes are on the crystal's structure and ground state.", "Learned potentials relaxed some other structures of this formula and put them higher, and DFT didn't calculate them, so one may still be lower."], "on_the_method": {"known_error": "This sort of defect wasn't checked systematically, but donors' levels deeper than 0.1 eV were 0.3 eV from measured ones on average, and anion vacancies' 0.5 eV."}}, "run_times": {"this_property": ["Our DFT code, r²SCAN single point (24 atoms, 30 k-points): 9 s on 4 vCPUs (Intel Xeon).", "Our DFT code, HSE06 single point with band energies (24 atoms, 30 k-points, bands at 2 k-points): 54 s on 16 vCPUs (AMD EPYC).", "Our DFT code, r²SCAN single point with band energies (24 atoms, 108 k-points, bands at 4 k-points): 18 s on 4 vCPUs (Intel Xeon).", "Our DFT code, r²SCAN DFPT Γ-point phonons, permittivity and Born charges with their ground state (24 atoms, 81 k-points, further k-points of its own for the field's response): 84 s on 16 vCPUs (Intel Xeon).", "pydefect, finite-size charge corrections, 27 runs: 2 to 4 s each on 4 vCPUs (AMD EPYC), summing to 65 s.", "Its runs, timed or not, include those on the perfect crystal, and the semilocal search for the defect's structures."]}}